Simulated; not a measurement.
{"formula": "Cs6AuCl5", "space_group": "C2/m", "property": "refractive index and optical absorption", "method": {"name": "r²SCAN+rVV10 by independent particles, moved to HSE06's gap, without excitons, local fields, phonons or spin–orbit coupling", "program": "dft", "known_error": "In our tests on 54 crystals with direct gaps over 1.2 eV, it missed the refractive index measured below the gap by 3% on average, while Abbe numbers were about a quarter too high, and absorption near the edge was often only half the measured."}, "notes": ["If p, d or f levels of Au form a band edge, spin–orbit coupling mixes them, which can shrink the spread between polarisations.", "The onsets rest on HSE06's gap, which is too narrow in such halides, and leave out excitons, which lower a real edge and so take back part of that error. In our tests on five, that gap lay from 1.5 eV under the measured edge of absorption to 0.3 above it.", "Coordinates of k are in the reciprocal axes of the conventional cell.", "The remaining notes are on the crystal's structure and ground state.", "In our tests on compounds of Rh, Ir, Pd, Pt or Au with oxygen or a halogen, the gap in r²SCAN+rVV10 was typically 30 to 50% narrower than HSE06's, which may itself be too wide.", "With spin–orbit coupling a gap in r²SCAN+rVV10 is usually too narrow, so it needn't be nearer the real one than the gap without."], "caution": "Some of these results are doubtful; see the notes after them.", "values": {"refractive_index_at_long_wavelengths": 1.69, "electronic_permittivity": 2.85, "refractive_index_at_589_nm": 1.73, "birefringence_at_long_wavelengths": 0.0, "birefringence_at_589_nm": 0.001, "abbe_number": 23, "onset_of_direct_absorption_at_1_per_μm_eV": 4.47, "onset_above_band_gap_eV": 0.02, "onset_of_direct_absorption_at_10_per_μm_eV": 4.57, "direct_absorption_at_589_nm_per_μm": 0, "efficiency_of_an_ideal_solar_cell_0.5_μm_thick_by_direct_absorption_percent": 0.0}, "structure": {"cell": {"a": 8.523, "b": 14.762, "c": 8.52, "beta": 109.49}, "sites": [["Cs", "4i", 0.2559, 0, 0.7472], ["Cs", "8j", 0.2453, 0.33, 0.7464], ["Au", "2a", 0, 0, 0], ["Cl", "2d", 0, 0.5, 0.5], ["Cl", "4g", 0, 0.3327, 0], ["Cl", "4h", 0, 0.1643, 0.5]], "relaxed_in": "r²SCAN+rVV10", "starting_structure": "a calculated one from the Alexandria database"}, "ground_state": {"method": "r²SCAN+rVV10", "program": "dft", "energy_above_hull_meV_per_atom": 53, "magnetic_order": "none"}, "notes_on_the_results": {"notes": ["Every transition is moved up by 0.35 eV, which makes the least direct gap 4.46 eV, as in HSE06. That is also its band gap, to within 0.02 eV.", "The transition across r²SCAN+rVV10's least direct gap, at the zone-boundary point k = (0, 0, 0.5), is allowed: its Kane energy 2|p|²/m is 2.04 eV, as a mean over polarisations.", "Some polarisation reaches 1 per μm at 4.46 eV, and at 4.55 eV all of them do, a spread of 0.09 eV. The first polarisation lies nearly perpendicular to the ab plane and the last at 3° from a, 88° apart.", "Up to 11 eV, the mean ε₂, smoothed by 0.1 eV, has peaks of 4.3 at 4.8 eV, 2.4 at 5.8 eV and 2.4 at 9.5 eV.", "Spin–orbit coupling, which is left out, narrows the least direct gap by 0.09 eV, and may move the onsets by as much."]}, "run_times": {"this_property": ["HSE06 single point with band energies (12 atoms, 18 k-points, bands at 9 k-points): 38 s on 16 vCPUs (Intel Xeon).", "r²SCAN+rVV10 single point with independent-particle optics (12 atoms, 36 k-points, 138 bands, k·p interpolation between the k-points): 2.2 min on 4 vCPUs (Intel Xeon).", "r²SCAN+rVV10 single point with independent-particle optics (12 atoms, 36 k-points, 1 k-point for the optics, 38 empty bands): 80 s on 4 vCPUs (Intel Xeon).", "Together these used 24 vCPU-minutes."]}}